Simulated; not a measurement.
{"material": "amorphous Hf₀.₈Ti₀.₂O₁.₇₁N₀.₁₉ on GaN", "family": "amorphous insulators on GaN and silicon carbide", "design": {"channel": "GaN", "host": "Hf", "guest": "Ti", "share": 0.2, "nitrogen": 0.1}, "what": "one cell of amorphous Hf₀.₈Ti₀.₂O₁.₇₁N₀.₁₉", "formula": "Hf28Ti7N6O61", "method": "Quenched from the melt with the learned potential PET-MAD, which also gave the vibrations, and relaxed with its cell in r²SCAN (our DFT code). The gap with vibrations is from one snapshot, so its difference from the gap at rest is noisy. A gap is at Γ. It passes over one filled level for every 20 anions, and up to as many empty ones that are spread over fewer than ten atoms. The optical permittivity is from r²SCAN in VASP.", "check_against_measurements": {"summary": "Barriers for holes were compared with 18 photoemission values from three groups, mostly of simple oxides on GaN. A change of insulator within one group's values was 0.63 eV off, against 1.03 eV for predicting no change, but among the metal oxides alone it was hardly better than predicting no change. Barriers for electrons failed the same check (1.6 eV off, no better than no change), and oxynitrides, the interface's own dipole and the other properties are unchecked.", "properties": {"barrier for holes": {"bar": "missed, with an error in a change of 0.63 eV, where 0.5 was allowed and predicting no change gives 1.03", "least_change_taken_as_resolved": "0.65 eV"}}, "failed": {"barrier for electrons": "an error in a change of 1.63 eV, against a bar of 0.50 and 1.60 for predicting no change"}}, "known_limit": "Against 12 measured cases on GaN and SiC, ten of this method's conduction edges were within about 0.8 eV, as often high as low. MgO's was about 3 eV too low, and that of an oxide of Al and Ti 1.5 eV too high. So a change in the barrier for electrons between insulators was no better than predicting none.", "caveats": ["By our own rule, a cell is partly crystallised if its cations' strongest Bragg peak is over half a perfect crystal's. Glassy ones have 0.15 to 0.4 of it, and some lie between.", "The hybrid's gaps of these glasses can miss those of real films by about 2 eV either way. Silica's is 9.9 eV against a measured 8.9 (Afanas'ev and Stesmans, 2000), and MgO's barriers on GaN are 2.3 eV for holes and 0.1 for electrons, against a measured 1.2 and 2.8 (Supardan and colleagues, 2019)."], "quench_ps": 14.1, "partly_crystallised": true, "density_g_cm3": 8.284, "optical_permittivity_zz": 4.623, "gap_ev": {"r2scan": 3.335, "hse06": 4.435, "dielectric_dependent_pbe0": 4.892, "dielectric_dependent_pbe0_with_vibrations": 4.499}, "cations": {"Hf": {"anions_around": 6.571, "median_bond_angstrom": 2.127}, "Ti": {"anions_around": 5.429, "median_bond_angstrom": 1.953}}, "largest_force_left_ev_angstrom": 0.069, "structure_from_learned_potential": {"lattice_angstrom": [[10.911, 0.0, 0.0], [0.0, 10.911, 0.0], [0.0, 0.0, 10.911]], "sites_fractional": [["O", 0.5166, 0.0975, 0.3742], ["O", 0.1596, 0.4852, 0.0779], ["O", 0.0763, 0.8038, 0.1533], ["O", 0.784, 0.9922, 0.5099], ["Hf", 0.5584, 0.194, 0.0059], ["Ti", 0.5828, 0.1086, 0.7333], ["N", 0.665, 0.7906, 0.5563], ["Hf", 0.604, 0.3639, 0.5873], ["O", 0.1987, 0.8048, 0.4267], ["O", 0.6828, 0.6367, 0.7868], ["Hf", 0.6075, 0.953, 0.4502], ["O", 0.3545, 0.6263, 0.46], ["Ti", 0.0905, 0.3388, 0.5791], ["O", 0.4832, 0.5042, 0.6191], ["O", 0.8251, 0.6601, 0.3831], ["Hf", 0.3218, 0.865, 0.582], ["Hf", 0.8867, 0.0113, 0.2466], ["Hf", 0.1571, 0.6718, 0.0518], ["O", 0.2141, 0.0474, 0.9859], ["Hf", 0.398, 0.7835, 0.2622], ["O", 0.9391, 0.1131, 0.8713], ["Ti", 0.8021, 0.5718, 0.6896], ["O", 0.4606, 0.2555, 0.1677], ["Hf", 0.3074, 0.5658, 0.6423], ["O", 0.5435, 0.6545, 0.3229], ["O", 0.2325, 0.3341, 0.2546], ["O", 0.7558, 0.7062, 0.1418], ["O", 0.7594, 0.4117, 0.7139], ["N", 0.9511, 0.8621, 0.3485], ["N", 0.0226, 0.3976, 0.7127], ["Ti", 0.1999, 0.6396, 0.3963], ["N", 0.4944, 0.0174, 0.6075], ["O", 0.4526, 0.8435, 0.431], ["Hf", 0.0338, 0.7402, 0.7419], ["N", 0.6974, 0.2424, 0.1183], ["O", 0.5451, 0.0204, 0.0595], ["O", 0.8492, 0.8247, 0.7228], ["O", 0.9864, 0.2767, 0.1414], ["O", 0.514, 0.7609, 0.1212], ["N", 0.1875, 0.2878, 0.9385], ["Ti", 0.3497, 0.9439, 0.8901], ["Hf", 0.8536, 0.8073, 0.5175], ["Hf", 0.6047, 0.2484, 0.2906], ["Hf", 0.6523, 0.8863, 0.1021], ["O", 0.7307, 0.3155, 0.4492], ["O", 0.8272, 0.967, 0.0703], ["O", 0.2672, 0.8202, 0.0069], ["Ti", 0.1844, 0.9364, 0.1147], ["O", 0.011, 0.8499, 0.8874], ["Hf", 0.8581, 0.2627, 0.7682], ["Hf", 0.0934, 0.4469, 0.8761], ["O", 0.4361, 0.3273, 0.9403], ["O", 0.7072, 0.5059, 0.0186], ["O", 0.9241, 0.3497, 0.928], ["O", 0.6804, 0.2117, 0.8623], ["O", 0.7747, 0.1413, 0.3127], ["O", 0.2421, 0.2498, 0.6191], ["O", 0.2033, 0.7209, 0.6517], ["Hf", 0.3247, 0.2704, 0.8054], ["Hf", 0.8188, 0.3651, 0.0828], ["O", 0.4366, 0.105, 0.8524], ["O", 0.976, 0.3658, 0.4225], ["O", 0.0274, 0.8887, 0.5855], ["Hf", 0.8106, 0.4748, 0.3867], ["O", 0.9616, 0.201, 0.6215], ["O", 0.0618, 0.5846, 0.3087], ["O", 0.3033, 0.9384, 0.2261], ["O", 0.6954, 0.5338, 0.532], ["Hf", 0.5902, 0.5801, 0.1628], ["Ti", 0.0856, 0.9502, 0.4452], ["O", 0.2724, 0.4496, 0.7792], ["O", 0.8856, 0.479, 0.2166], ["O", 0.2749, 0.9356, 0.7477], ["O", 0.0489, 0.0456, 0.1505], ["O", 0.6599, 0.4425, 0.2716], ["O", 0.1784, 0.4937, 0.523], ["Hf", 0.0684, 0.3992, 0.2537], ["O", 0.9298, 0.6478, 0.5954], ["O", 0.4814, 0.8528, 0.8637], ["Hf", 0.3935, 0.1573, 0.518], ["O", 0.6889, 0.9848, 0.7798], ["Hf", 0.3284, 0.3697, 0.0968], ["O", 0.4474, 0.7355, 0.6556], ["O", 0.4771, 0.2537, 0.6763], ["O", 0.9979, 0.0904, 0.3964], ["O", 0.4919, 0.3096, 0.4473], ["O", 0.9651, 0.6358, 0.0516], ["Hf", 0.843, 0.1646, 0.4873], ["Hf", 0.0623, 0.1659, 0.0036], ["Hf", 0.9272, 0.7024, 0.2327], ["Hf", 0.8031, 0.6487, 0.9605], ["O", 0.9164, 0.5961, 0.8202], ["Hf", 0.6186, 0.8109, 0.7483], ["O", 0.7208, 0.8133, 0.9317], ["O", 0.2663, 0.6633, 0.2327], ["O", 0.7118, 0.1931, 0.6363], ["O", 0.14, 0.6313, 0.8701], ["O", 0.2535, 0.0232, 0.4934], ["Hf", 0.5436, 0.6548, 0.5061], ["O", 0.4327, 0.5136, 0.1129], ["Hf", 0.8571, 0.9434, 0.8764], ["O", 0.6909, 0.916, 0.2799]]}, "structure_after_r2scan": {"lattice_angstrom": [[10.409, 0.058, -0.124], [0.058, 11.241, 0.161], [-0.124, 0.161, 10.955]], "sites_fractional": [["O", 0.4889, 0.1017, 0.3721], ["O", 0.1521, 0.4869, 0.0737], ["O", 0.08, 0.8049, 0.1563], ["O", 0.7886, 0.9869, 0.5223], ["Hf", 0.5637, 0.186, 0.0075], ["Ti", 0.5786, 0.1021, 0.7306], ["N", 0.6685, 0.7961, 0.5517], ["Hf", 0.607, 0.3617, 0.5864], ["O", 0.1982, 0.8049, 0.4202], ["O", 0.7076, 0.6351, 0.7772], ["Hf", 0.6089, 0.9655, 0.4388], ["O", 0.3597, 0.6343, 0.466], ["Ti", 0.084, 0.3557, 0.5798], ["O", 0.4893, 0.5029, 0.6199], ["O", 0.8326, 0.6556, 0.3851], ["Hf", 0.3246, 0.869, 0.5848], ["Hf", 0.8624, 0.0155, 0.2421], ["Hf", 0.1651, 0.6757, 0.0574], ["O", 0.2136, 0.0534, 0.9849], ["Hf", 0.3952, 0.7856, 0.2739], ["O", 0.9442, 0.1105, 0.8719], ["Ti", 0.836, 0.5414, 0.6952], ["O", 0.4603, 0.2517, 0.1581], ["Hf", 0.3152, 0.5747, 0.6491], ["O", 0.5482, 0.6546, 0.3266], ["O", 0.2476, 0.342, 0.2504], ["O", 0.7443, 0.701, 0.1376], ["O", 0.7389, 0.4021, 0.7297], ["N", 0.9367, 0.8686, 0.3394], ["N", 0.9923, 0.4178, 0.7064], ["Ti", 0.196, 0.6417, 0.4013], ["N", 0.4904, 0.0192, 0.6052], ["O", 0.454, 0.8497, 0.4357], ["Hf", 0.0438, 0.7465, 0.7525], ["N", 0.7091, 0.2277, 0.1315], ["O", 0.5272, 0.0163, 0.0508], ["O", 0.8596, 0.8305, 0.7272], ["O", 0.9949, 0.2797, 0.1472], ["O", 0.4977, 0.7562, 0.1237], ["N", 0.192, 0.2954, 0.9404], ["Ti", 0.3535, 0.9432, 0.8933], ["Hf", 0.8585, 0.8031, 0.5178], ["Hf", 0.5927, 0.2481, 0.2959], ["Hf", 0.6343, 0.8764, 0.0854], ["O", 0.7428, 0.3133, 0.4494], ["O", 0.8156, 0.9605, 0.0675], ["O", 0.2684, 0.8275, 0.0068], ["Ti", 0.1784, 0.9391, 0.1097], ["O", 0.0254, 0.85, 0.8973], ["Hf", 0.8536, 0.2587, 0.7711], ["Hf", 0.0952, 0.4568, 0.8739], ["O", 0.448, 0.3241, 0.9325], ["O", 0.7021, 0.503, 0.0217], ["O", 0.9278, 0.3402, 0.9295], ["O", 0.6885, 0.2004, 0.8692], ["O", 0.7313, 0.116, 0.3414], ["O", 0.232, 0.2565, 0.616], ["O", 0.2066, 0.7265, 0.6506], ["Hf", 0.3268, 0.2693, 0.8037], ["Hf", 0.8176, 0.3594, 0.082], ["O", 0.4316, 0.1056, 0.8459], ["O", 0.9909, 0.3768, 0.4219], ["O", 0.0345, 0.8927, 0.5752], ["Hf", 0.8122, 0.473, 0.3818], ["O", 0.9673, 0.2134, 0.6229], ["O", 0.0598, 0.5881, 0.3033], ["O", 0.2993, 0.9375, 0.2259], ["O", 0.7113, 0.526, 0.5356], ["Hf", 0.5829, 0.5803, 0.1643], ["Ti", 0.0844, 0.9504, 0.4324], ["O", 0.2613, 0.445, 0.768], ["O", 0.8812, 0.4719, 0.2113], ["O", 0.2729, 0.9306, 0.7501], ["O", 0.0359, 0.0457, 0.1448], ["O", 0.6467, 0.4394, 0.2735], ["O", 0.1774, 0.5077, 0.5288], ["Hf", 0.0771, 0.4084, 0.2456], ["O", 0.9392, 0.6539, 0.609], ["O", 0.4926, 0.8548, 0.8666], ["Hf", 0.3829, 0.1587, 0.516], ["O", 0.6924, 0.9821, 0.7804], ["Hf", 0.3289, 0.3705, 0.0843], ["O", 0.4571, 0.7326, 0.6596], ["O", 0.4773, 0.2517, 0.6743], ["O", 0.9867, 0.0911, 0.3848], ["O", 0.487, 0.3083, 0.4474], ["O", 0.9671, 0.6454, 0.0566], ["Hf", 0.8455, 0.1547, 0.4953], ["Hf", 0.062, 0.1734, 0.0066], ["Hf", 0.9212, 0.7122, 0.231], ["Hf", 0.8002, 0.642, 0.9581], ["O", 0.9356, 0.5909, 0.8364], ["Hf", 0.6346, 0.8063, 0.7439], ["O", 0.7275, 0.8066, 0.9287], ["O", 0.2713, 0.6587, 0.2379], ["O", 0.7127, 0.1891, 0.6383], ["O", 0.1626, 0.6325, 0.8748], ["O", 0.2463, 0.0232, 0.4914], ["Hf", 0.558, 0.6536, 0.5087], ["O", 0.4248, 0.5181, 0.0932], ["Hf", 0.8646, 0.9437, 0.8818], ["O", 0.6702, 0.9117, 0.2658]]}, "run_times": ["r²SCAN and HSE06 on the channel's crystal in our DFT code (4 atoms): 11 s on 16 vCPUs (Intel Xeon).", "melt, quench and vibrations of the glass with PET-MAD, 6 runs (102 atoms): 1,681 to 1,885 s each on 4 vCPUs (AMD EPYC).", "r²SCAN relaxation of the glass in our DFT code, 6 runs (102 atoms): 253 to 744 s each on 16 vCPUs (AMD EPYC, Intel Xeon).", "levels of the glass in our DFT code, once with HSE06 and twice with dielectric-dependent PBE0, 6 runs (102 atoms): 489 to 1,122 s each on 16 vCPUs (AMD EPYC, Intel Xeon).", "melt and quench of the insulator on the channel with PET-MAD, 10 runs (281 atoms): 656 to 2,277 s each on 16 vCPUs (AMD EPYC, Intel Xeon).", "r²SCAN relaxation of the stack in our DFT code, 10 runs (371 atoms): 408 to 993 s each on 16 vCPUs (AMD EPYC, Intel Xeon)."]}